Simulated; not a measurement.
{"formula": "Rb3PO4", "space_group": "Pnma", "property": "infrared spectrum", "method": {"name": "r²SCAN, from the harmonic vibrations at Γ and the Born charges", "program": "dft", "known_error": "In our tests of r²SCAN on 200 measured infrared and Raman lines of 41 crystals, half of the frequencies were within 1.6% and nine in ten within 7%, soft ones worst, but no intensity was compared with a measurement."}, "notes": ["By symmetry, the optical modes are 14Ag + 10B1g + 14B2g + 10B3g, seen in Raman spectra alone; 13B1u + 9B2u + 13B3u, seen in infrared spectra alone; and 10Au, seen in neither.", "Only a few kinds of bond are examined in naming a mode's motion, so it may also stretch others.", "The lines are at their harmonic, transverse frequencies. Stability away from Γ wasn't calculated. Intensities are areas, averaged over directions and for a mole of the formula as it's written. A relative one has the largest as 100, and is null where symmetry forbids the line. Brackets give the direction of the field that is absorbed. Only the main shares of the kinetic energy are given.", "The remaining notes are on the crystal's structure and ground state.", "The gap in r²SCAN is typically 20 to 30% too narrow, by our tests."], "caution": "Some of these results are doubtful; see the notes after them.", "values": {"infrared_active_lines": 35, "strongest_line_cm-1": 998, "its_intensity_km_per_mol": 798, "total_intensity_km_per_mol": 3292, "highest_polar_longitudinal_frequency_cm-1": 1053, "lines": [{"frequency_cm-1": 44, "symmetry": "B3g", "relative_intensity": null, "raman_active": true, "kinetic_energy": "Rb 92%"}, {"frequency_cm-1": 53, "symmetry": "B1g", "relative_intensity": null, "raman_active": true, "kinetic_energy": "Rb 88%"}, {"frequency_cm-1": 54, "symmetry": "Au", "relative_intensity": null, "raman_active": false, "kinetic_energy": "Rb 90%"}, {"frequency_cm-1": 54, "symmetry": "B3u (∥ a)", "relative_intensity": 0, "raman_active": false, "kinetic_energy": "Rb 79%"}, {"frequency_cm-1": 56, "symmetry": "Au", "relative_intensity": null, "raman_active": false, "kinetic_energy": "Rb 81%, O 17%"}, {"frequency_cm-1": 57, "symmetry": "Ag", "relative_intensity": null, "raman_active": true, "kinetic_energy": "Rb 92%"}, {"frequency_cm-1": 67, "symmetry": "B2g", "relative_intensity": null, "raman_active": true, "kinetic_energy": "Rb 97%"}, {"frequency_cm-1": 67, "symmetry": "B3g", "relative_intensity": null, "raman_active": true, "kinetic_energy": "Rb 81%, O 18%"}, {"frequency_cm-1": 68, "symmetry": "B2u (∥ b)", "relative_intensity": 0, "raman_active": false, "kinetic_energy": "Rb 84%, O 16%"}, {"frequency_cm-1": 68, "symmetry": "B1g", "relative_intensity": null, "raman_active": true, "kinetic_energy": "Rb 79%, O 21%"}, {"frequency_cm-1": 68, "symmetry": "Ag", "relative_intensity": null, "raman_active": true, "kinetic_energy": "Rb 81%"}, {"frequency_cm-1": 69, "symmetry": "B1u (∥ c)", "relative_intensity": 0, "raman_active": false, "kinetic_energy": "Rb 93%"}, {"frequency_cm-1": 75, "symmetry": "Au", "relative_intensity": null, "raman_active": false, "kinetic_energy": "Rb 81%"}, {"frequency_cm-1": 75, "symmetry": "B2g", "relative_intensity": null, "raman_active": true, "kinetic_energy": "Rb 71%, O 21%"}, {"frequency_cm-1": 79, "symmetry": "B3u (∥ a)", "relative_intensity": 0, "raman_active": false, "kinetic_energy": "Rb 85%"}, {"frequency_cm-1": 81, "symmetry": "B3g", "relative_intensity": null, "raman_active": true, "kinetic_energy": "Rb 75%, O 17%"}, {"frequency_cm-1": 81, "symmetry": "B2u (∥ b)", "relative_intensity": 0, "raman_active": false, "kinetic_energy": "Rb 98%"}, {"frequency_cm-1": 86, "symmetry": "Ag", "relative_intensity": null, "raman_active": true, "kinetic_energy": "Rb 85%"}, {"frequency_cm-1": 87, "symmetry": "B1g", "relative_intensity": null, "raman_active": true, "kinetic_energy": "Rb 49%, O 47%"}, {"frequency_cm-1": 88, "symmetry": "B2u (∥ b)", "relative_intensity": 2, "raman_active": false, "kinetic_energy": "Rb 90%"}, {"frequency_cm-1": 90, "symmetry": "Ag", "relative_intensity": null, "raman_active": true, "kinetic_energy": "Rb 97%"}, {"frequency_cm-1": 92, "symmetry": "B2g", "relative_intensity": null, "raman_active": true, "kinetic_energy": "Rb 96%"}, {"frequency_cm-1": 93, "symmetry": "B1u (∥ c)", "relative_intensity": 1, "raman_active": false, "kinetic_energy": "Rb 94%"}, {"frequency_cm-1": 94, "symmetry": "B3g", "relative_intensity": null, "raman_active": true, "kinetic_energy": "O 68%, Rb 29%", "motion": "turns PO₄ groups"}, {"frequency_cm-1": 94, "symmetry": "Au", "relative_intensity": null, "raman_active": false, "kinetic_energy": "Rb 55%, O 42%"}, {"frequency_cm-1": 97, "symmetry": "B2g", "relative_intensity": null, "raman_active": true, "kinetic_energy": "Rb 96%"}, {"frequency_cm-1": 97, "symmetry": "Ag", "relative_intensity": null, "raman_active": true, "kinetic_energy": "Rb 54%, O 32%"}, {"frequency_cm-1": 98, "symmetry": "B1g", "relative_intensity": null, "raman_active": true, "kinetic_energy": "Rb 96%"}, {"frequency_cm-1": 98, "symmetry": "B1u (∥ c)", "relative_intensity": 0, "raman_active": false, "kinetic_energy": "Rb 83%"}, {"frequency_cm-1": 99, "symmetry": "B2u (∥ b)", "relative_intensity": 4, "raman_active": false, "kinetic_energy": "O 75%, Rb 21%", "motion": "turns PO₄ groups"}, {"frequency_cm-1": 100, "symmetry": "B1g", "relative_intensity": null, "raman_active": true, "kinetic_energy": "Rb 80%, O 18%"}, {"frequency_cm-1": 103, "symmetry": "B3g", "relative_intensity": null, "raman_active": true, "kinetic_energy": "Rb 95%"}, {"frequency_cm-1": 104, "symmetry": "Au", "relative_intensity": null, "raman_active": false, "kinetic_energy": "Rb 76%, O 22%"}, {"frequency_cm-1": 106, "symmetry": "B3u (∥ a)", "relative_intensity": 5, "raman_active": false, "kinetic_energy": "Rb 65%, O 28%"}, {"frequency_cm-1": 108, "symmetry": "B1u (∥ c)", "relative_intensity": 3, "raman_active": false, "kinetic_energy": "Rb 76%, O 20%"}, {"frequency_cm-1": 115, "symmetry": "B2g", "relative_intensity": null, "raman_active": true, "kinetic_energy": "Rb 70%, O 20%"}, {"frequency_cm-1": 121, "symmetry": "B3u (∥ a)", "relative_intensity": 0, "raman_active": false, "kinetic_energy": "Rb 95%"}, {"frequency_cm-1": 130, "symmetry": "B3u (∥ a)", "relative_intensity": 3, "raman_active": false, "kinetic_energy": "Rb 48%, O 37%, P 15%"}, {"frequency_cm-1": 138, "symmetry": "Ag", "relative_intensity": null, "raman_active": true, "kinetic_energy": "O 47%, Rb 46%"}, {"frequency_cm-1": 140, "symmetry": "B2g", "relative_intensity": null, "raman_active": true, "kinetic_energy": "O 44%, Rb 38%, P 18%", "motion": "shifts PO₄ groups"}, {"frequency_cm-1": 142, "symmetry": "Au", "relative_intensity": null, "raman_active": false, "kinetic_energy": "O 94%", "motion": "turns PO₄ groups"}, {"frequency_cm-1": 142, "symmetry": "B3u (∥ a)", "relative_intensity": 0, "raman_active": false, "kinetic_energy": "O 59%, Rb 33%"}, {"frequency_cm-1": 142, "symmetry": "B1u (∥ c)", "relative_intensity": 9, "raman_active": false, "kinetic_energy": "O 48%, Rb 43%"}, {"frequency_cm-1": 146, "symmetry": "B2u (∥ b)", "relative_intensity": 8, "raman_active": false, "kinetic_energy": "O 82%", "motion": "turns PO₄ groups"}, {"frequency_cm-1": 148, "symmetry": "B3g", "relative_intensity": null, "raman_active": true, "kinetic_energy": "O 70%, Rb 16%"}, {"frequency_cm-1": 151, "symmetry": "B1g", "relative_intensity": null, "raman_active": true, "kinetic_energy": "O 92%", "motion": "turns PO₄ groups"}, {"frequency_cm-1": 152, "symmetry": "Ag", "relative_intensity": null, "raman_active": true, "kinetic_energy": "O 60%, Rb 21%, P 19%", "motion": "shifts PO₄ groups"}, {"frequency_cm-1": 155, "symmetry": "B1u (∥ c)", "relative_intensity": 11, "raman_active": false, "kinetic_energy": "O 67%, Rb 21%"}, {"frequency_cm-1": 156, "symmetry": "B2g", "relative_intensity": null, "raman_active": true, "kinetic_energy": "O 90%", "motion": "turns PO₄ groups"}, {"frequency_cm-1": 156, "symmetry": "B3u (∥ a)", "relative_intensity": 17, "raman_active": false, "kinetic_energy": "O 64%, Rb 21%, P 15%"}, {"frequency_cm-1": 157, "symmetry": "Au", "relative_intensity": null, "raman_active": false, "kinetic_energy": "O 70%, P 20%", "motion": "shifts PO₄ groups"}, {"frequency_cm-1": 159, "symmetry": "B2u (∥ b)", "relative_intensity": 11, "raman_active": false, "kinetic_energy": "O 68%, Rb 23%"}, {"frequency_cm-1": 160, "symmetry": "Ag", "relative_intensity": null, "raman_active": true, "kinetic_energy": "O 69%, Rb 23%"}, {"frequency_cm-1": 171, "symmetry": "B3g", "relative_intensity": null, "raman_active": true, "kinetic_energy": "O 82%", "motion": "turns PO₄ groups"}, {"frequency_cm-1": 177, "symmetry": "B1g", "relative_intensity": null, "raman_active": true, "kinetic_energy": "O 71%, P 27%", "motion": "shifts PO₄ groups"}, {"frequency_cm-1": 177, "symmetry": "B1u (∥ c)", "relative_intensity": 0, "raman_active": false, "kinetic_energy": "O 60%, P 24%, Rb 15%", "motion": "shifts PO₄ groups"}, {"frequency_cm-1": 182, "symmetry": "B2g", "relative_intensity": null, "raman_active": true, "kinetic_energy": "O 52%, Rb 26%, P 23%", "motion": "shifts PO₄ groups"}, {"frequency_cm-1": 396, "symmetry": "Ag", "relative_intensity": null, "raman_active": true, "kinetic_energy": "O 100%", "motion": "bends PO₄ groups"}, {"frequency_cm-1": 399, "symmetry": "B2g", "relative_intensity": null, "raman_active": true, "kinetic_energy": "O 100%", "motion": "bends PO₄ groups"}, {"frequency_cm-1": 400, "symmetry": "B2u (∥ b)", "relative_intensity": 0, "raman_active": false, "kinetic_energy": "O 100%", "motion": "bends PO₄ groups"}, {"frequency_cm-1": 401, "symmetry": "B1u (∥ c)", "relative_intensity": 0, "raman_active": false, "kinetic_energy": "O 100%", "motion": "bends PO₄ groups"}, {"frequency_cm-1": 403, "symmetry": "B1g", "relative_intensity": null, "raman_active": true, "kinetic_energy": "O 100%", "motion": "bends PO₄ groups"}, {"frequency_cm-1": 409, "symmetry": "B3g", "relative_intensity": null, "raman_active": true, "kinetic_energy": "O 100%", "motion": "bends PO₄ groups"}, {"frequency_cm-1": 411, "symmetry": "Au", "relative_intensity": null, "raman_active": false, "kinetic_energy": "O 100%", "motion": "bends PO₄ groups"}, {"frequency_cm-1": 413, "symmetry": "B3u (∥ a)", "relative_intensity": 0, "raman_active": false, "kinetic_energy": "O 99%", "motion": "bends PO₄ groups"}, {"frequency_cm-1": 547, "symmetry": "B1u (∥ c)", "relative_intensity": 8, "raman_active": false, "kinetic_energy": "O 76%, P 24%", "motion": "bends PO₄ groups"}, {"frequency_cm-1": 548, "symmetry": "Ag", "relative_intensity": null, "raman_active": true, "kinetic_energy": "O 76%, P 24%", "motion": "bends PO₄ groups"}, {"frequency_cm-1": 548, "symmetry": "B3u (∥ a)", "relative_intensity": 9, "raman_active": false, "kinetic_energy": "O 75%, P 25%", "motion": "bends PO₄ groups"}, {"frequency_cm-1": 550, "symmetry": "B2u (∥ b)", "relative_intensity": 13, "raman_active": false, "kinetic_energy": "O 77%, P 23%", "motion": "bends PO₄ groups"}, {"frequency_cm-1": 551, "symmetry": "B2g", "relative_intensity": null, "raman_active": true, "kinetic_energy": "O 76%, P 24%", "motion": "bends PO₄ groups"}, {"frequency_cm-1": 552, "symmetry": "Ag", "relative_intensity": null, "raman_active": true, "kinetic_energy": "O 75%, P 25%", "motion": "bends PO₄ groups"}, {"frequency_cm-1": 553, "symmetry": "Au", "relative_intensity": null, "raman_active": false, "kinetic_energy": "O 78%, P 22%", "motion": "bends PO₄ groups"}, {"frequency_cm-1": 553, "symmetry": "B3g", "relative_intensity": null, "raman_active": true, "kinetic_energy": "O 78%, P 22%", "motion": "bends PO₄ groups"}, {"frequency_cm-1": 555, "symmetry": "B3u (∥ a)", "relative_intensity": 2, "raman_active": false, "kinetic_energy": "O 75%, P 25%", "motion": "bends PO₄ groups"}, {"frequency_cm-1": 557, "symmetry": "B2g", "relative_intensity": null, "raman_active": true, "kinetic_energy": "O 79%, P 20%", "motion": "bends PO₄ groups"}, {"frequency_cm-1": 562, "symmetry": "B1u (∥ c)", "relative_intensity": 3, "raman_active": false, "kinetic_energy": "O 79%, P 21%", "motion": "bends PO₄ groups"}, {"frequency_cm-1": 563, "symmetry": "B1g", "relative_intensity": null, "raman_active": true, "kinetic_energy": "O 81%, P 18%", "motion": "bends PO₄ groups"}, {"frequency_cm-1": 907, "symmetry": "B3u (∥ a)", "relative_intensity": 0, "raman_active": false, "kinetic_energy": "O 100%", "motion": "stretches P–O symmetrically"}, {"frequency_cm-1": 907, "symmetry": "B2g", "relative_intensity": null, "raman_active": true, "kinetic_energy": "O 100%", "motion": "stretches P–O symmetrically"}, {"frequency_cm-1": 907, "symmetry": "Ag", "relative_intensity": null, "raman_active": true, "kinetic_energy": "O 100%", "motion": "stretches P–O symmetrically"}, {"frequency_cm-1": 908, "symmetry": "B1u (∥ c)", "relative_intensity": 0, "raman_active": false, "kinetic_energy": "O 100%", "motion": "stretches P–O symmetrically"}, {"frequency_cm-1": 978, "symmetry": "B3u (∥ a)", "relative_intensity": 88, "raman_active": false, "kinetic_energy": "O 55%, P 45%", "motion": "stretches P–O antisymmetrically"}, {"frequency_cm-1": 979, "symmetry": "Ag", "relative_intensity": null, "raman_active": true, "kinetic_energy": "O 55%, P 45%", "motion": "stretches P–O antisymmetrically"}, {"frequency_cm-1": 988, "symmetry": "B1u (∥ c)", "relative_intensity": 95, "raman_active": false, "kinetic_energy": "O 55%, P 45%", "motion": "stretches P–O antisymmetrically"}, {"frequency_cm-1": 992, "symmetry": "B2g", "relative_intensity": null, "raman_active": true, "kinetic_energy": "O 55%, P 45%", "motion": "stretches P–O antisymmetrically"}, {"frequency_cm-1": 995, "symmetry": "Ag", "relative_intensity": null, "raman_active": true, "kinetic_energy": "O 55%, P 45%", "motion": "stretches P–O antisymmetrically"}, {"frequency_cm-1": 998, "symmetry": "B2u (∥ b)", "relative_intensity": 100, "raman_active": false, "kinetic_energy": "O 54%, P 46%", "motion": "stretches P–O antisymmetrically"}, {"frequency_cm-1": 1002, "symmetry": "B3u (∥ a)", "relative_intensity": 13, "raman_active": false, "kinetic_energy": "O 56%, P 44%", "motion": "stretches P–O antisymmetrically"}, {"frequency_cm-1": 1005, "symmetry": "Au", "relative_intensity": null, "raman_active": false, "kinetic_energy": "O 54%, P 46%", "motion": "stretches P–O antisymmetrically"}, {"frequency_cm-1": 1012, "symmetry": "B3g", "relative_intensity": null, "raman_active": true, "kinetic_energy": "O 55%, P 45%", "motion": "stretches P–O antisymmetrically"}, {"frequency_cm-1": 1016, "symmetry": "B1u (∥ c)", "relative_intensity": 3, "raman_active": false, "kinetic_energy": "O 55%, P 45%", "motion": "stretches P–O antisymmetrically"}, {"frequency_cm-1": 1029, "symmetry": "B2g", "relative_intensity": null, "raman_active": true, "kinetic_energy": "O 56%, P 44%", "motion": "stretches P–O antisymmetrically"}, {"frequency_cm-1": 1031, "symmetry": "B1g", "relative_intensity": null, "raman_active": true, "kinetic_energy": "O 54%, P 46%", "motion": "stretches P–O antisymmetrically"}]}, "structure": {"cell": {"a": 11.674, "b": 8.439, "c": 6.188}, "sites": [["Rb", "4c", 0.0716, 0.25, 0.1369], ["Rb", "8d", 0.1438, 0.0076, 0.6913], ["P", "4c", 0.3856, 0.25, 0.7805], ["O", "4c", 0.2722, 0.25, 0.9119], ["O", "4c", 0.4875, 0.25, 0.9427], ["O", "8d", 0.1084, 0.5988, 0.1385]], "relaxed_in": "r²SCAN", "starting_structure": "a calculated one from the Materials Project"}, "ground_state": {"method": "r²SCAN", "program": "dft", "energy_above_hull_meV_per_atom": 0, "magnetic_order": "none"}, "notes_on_the_results": {"notes": ["The second strongest line, at 988 cm⁻¹, is 95% as strong as the strongest, so a small error could make them change places.", "The Born charges, as means over directions and each element's atoms, are 1.23 for Rb, 3.03 for P and −1.68 for O. A line's dipole needn't follow from the mean Born charges, since their principal values run from −2.48 to −1.21 for O."]}, "run_times": {"this_property": ["r²SCAN DFPT Γ-point phonons, permittivity and Born charges with their ground state (32 atoms, 16 k-points, further k-points of its own for the field's response): 96 s on 16 vCPUs (Intel Xeon)."]}}